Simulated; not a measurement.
{"formula": "Li2NiZrO4", "space_group": "I-4m2", "property": "band gap", "method": {"name": "HSE06, without phonons or spin–orbit coupling", "program": "dft", "known_error": "In our tests on 44 magnetic insulators of 3d metals, HSE06 missed the measured gap, mostly an edge of absorption, by 0.7 eV on average, and was usually too wide."}, "notes": ["Whether the gap is direct is judged in the zone of the magnetic cell, which is twice as large as the crystal's primitive cell and folds its bands.", "Excitations within a partly filled d shell can absorb light far below this gap.", "The remaining notes are on the crystal's structure and ground state.", "r²SCAN+U can choose the wrong magnetic order, or give one to a crystal that really has none."], "values": {"band_gap_eV": 4.29, "gap_type": "indirect", "least_direct_gap_eV": 4.64, "sizes_of_the_largest_moments_within_atomic_spheres_μB": {"Ni": 1.68}}, "structure": {"cell": {"a": 4.221, "c": 8.638}, "sites": [["Li", "2a", 0, 0, 0], ["Li", "2c", 0, 0.5, 0.25], ["Ni", "2b", 0, 0, 0.5], ["Zr", "2d", 0, 0.5, 0.75], ["O", "4e", 0, 0, 0.2567], ["O", "4f", 0, 0.5, 0.5098]], "relaxed_in": "r²SCAN+U (U = 2.4 eV on Ni)", "starting_structure": "a calculated one from the Alexandria database"}, "ground_state": {"method": "r²SCAN+U", "program": "dft", "energy_above_hull_meV_per_atom": 16, "band_gap_eV": 3.33, "magnetic_order": "antiferromagnetic"}, "run_times": {"this_property": ["HSE06 single point with band energies (16 atoms, 48 k-points, bands at 5 k-points, spin-polarised): 32 s on 16 vCPUs (AMD EPYC)."]}}